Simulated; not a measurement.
{"formula": "Zn2Ga2O5", "space_group": "R3m", "property": "Seebeck coefficient against doping and temperature", "of": {"carriers": "electrons"}, "method": {"name": "Boltzmann equation at a constant relaxation time, on r²SCAN's bands with spin–orbit coupling", "program": "The DFT code and BoltzTraP2 26.3.1", "known_error": "In our only tests with gaps over 1 eV in r²SCAN, on three oxides and TiCoSb, whose gaps reach 2.2 eV, it fell short of all 14 measured coefficients, typically by a third. Our checks add no k-points between the lines that a note describes, so a value can occasionally be off by several times what they show, above all where many bands cross near an edge, as in a supercell."}, "notes": ["Each mass is that of one parabolic band with as many electrons and the same conductivity or Seebeck coefficient.", "The values without an axis are for grains of all orientations side by side.", "While one sign of carrier conducts, the coefficient depends on how the relaxation time changes with energy, and not on its length. The second set of values has scattering in proportion to the density of states, which in doped crystals missed measurements by more, nearly always falling short, and sometimes had the wrong sign.", "The highest power factor is sought among the dopings of 10¹⁷ to 10²¹ per cm³ that give the coefficient the carriers' own sign, and leave the Fermi level within 0.5 eV of the gap.", "Doping only moves the Fermi level in the static crystal's bands, which is crude at 10²¹ per cm³. Phonon drag and polarons are left out, and whether the crystal can be so doped or so heated isn't calculated.", "The remaining notes are on the crystal's structure and ground state.", "The gap of an oxide of Zn, Cd, In or tetravalent Sn in r²SCAN is often half the real one."], "caution": "Some of these results are doubtful; see the notes after them.", "structure": {"cell": {"a": 3.176, "c": 33.635}, "sites": [["Zn", "3a", 0, 0, 0], ["Zn", "3a", 0, 0, 0.1598], ["Ga", "3a", 0, 0, 0.4133], ["Ga", "3a", 0, 0, 0.5798], ["O", "3a", 0, 0, 0.08], ["O", "3a", 0, 0, 0.2183], ["O", "3a", 0, 0, 0.3538], ["O", "3a", 0, 0, 0.4728], ["O", "3a", 0, 0, 0.9415]], "relaxed_in": "r²SCAN", "starting_structure": "a calculated one from the Alexandria database"}, "values": {"net_doping_per_cm3": [1e+18, 1e+19, 1e+20, 1e+21], "seebeck_coefficient_microvolt_per_K": {"300 K": [-308, -132, -35, null], "600 K": [-399, -209, -69, null], "900 K": [-454, -260, -100, null]}, "seebeck_coefficient_with_scattering_by_density_of_states_microvolt_per_K": {"300 K": [-263, -95, -17, null], "600 K": [-349, -163, -37, null], "900 K": [-400, -208, -58, null]}, "seebeck_coefficient_by_axis_microvolt_per_K": {"a": {"300 K": [-309, -132, -36, null], "600 K": [-399, -210, -70, null], "900 K": [-454, -261, -102, null]}, "c": {"300 K": [-308, -132, -34, null], "600 K": [-398, -208, -67, null], "900 K": [-452, -258, -95, null]}}, "conductivity_over_relaxation_time_1e18_per_ohm_m_s": {"300 K": [0.12, 1.1, 9.8, null], "600 K": [0.11, 1.1, 9.6, null], "900 K": [0.11, 1.0, 9.4, null]}, "conductivity_over_relaxation_time_by_axis_1e18_per_ohm_m_s": {"a": {"300 K": [0.12, 1.1, 9.9, null], "600 K": [0.11, 1.1, 9.8, null], "900 K": [0.11, 1.1, 9.6, null]}, "c": {"300 K": [0.11, 1.1, 9.4, null], "600 K": [0.11, 1.1, 9.3, null], "900 K": [0.1, 1.0, 9.0, null]}}, "undoped_seebeck_coefficient_microvolt_per_K": {"900 K": -762}, "undoped_seebeck_coefficient_with_scattering_by_density_of_states_microvolt_per_K": {"900 K": -914}, "undoped_seebeck_coefficient_by_axis_microvolt_per_K": {"a": {"900 K": -677}, "c": {"900 K": -964}}, "undoped_conductivity_over_relaxation_time_1e18_per_ohm_m_s": {"900 K": 0.00029}, "undoped_conductivity_over_relaxation_time_by_axis_1e18_per_ohm_m_s": {"a": {"900 K": 0.0003}, "c": {"900 K": 0.00025}}, "undoped_carriers_of_each_sign_per_cm3": {"900 K": 2500000000000000.0}, "fermi_level_above_the_conduction_band_bottom_eV": {"300 K": [-0.02, 0.06, 0.3, null], "600 K": [-0.11, 0.03, 0.29, null], "900 K": [-0.21, -0.02, 0.28, null]}, "conductivity_mass_in_electron_masses": {"300 K": [0.24, 0.25, 0.29, null], "600 K": [0.25, 0.26, 0.29, null], "900 K": [0.27, 0.27, 0.3, null]}, "seebeck_mass_in_electron_masses": {"300 K": [0.23, 0.24, 0.25, null], "600 K": [0.24, 0.24, 0.26, null], "900 K": [0.24, 0.25, 0.26, null]}, "highest_power_factor_over_relaxation_time_1e10_W_per_m_K2_s": {"300 K": 2.0, "600 K": 5.4, "900 K": 9.8}, "doping_at_that_power_factor_per_cm3": {"300 K": 1e+19, "600 K": 3e+19, "900 K": 5e+19}, "seebeck_coefficient_at_that_power_factor_microvolt_per_K": {"300 K": -135, "600 K": -135, "900 K": -138}, "gap_of_these_bands_eV": 1.71}, "ground_state": {"method": "r²SCAN", "program": "dft", "energy_above_hull_meV_per_atom": 89, "magnetic_order": "none"}, "notes_on_the_results": {"notes": ["The bands have a gap of 1.71 eV, against a gap of 1.73 eV without spin–orbit coupling.", "Within 0.3 eV of their bottom, the conduction bands have minima at Γ (one valley).", "The sums count the calculated bands' states within 1.2 eV of the band edges, with BoltzTraP2's limit on the Fermi function's argument (fd._FD_XMAX) set to 60. For the second set, our script finds the mean squared velocity at each energy in bins of 0.005 meV, on up to eight randomly shifted k-meshes.", "BoltzTraP2 interpolated the bands from 270 k-points that symmetry leaves distinct, and misses further points near the edges by about 1 meV. The crystal's lattice planes lie up to 11.2 Å apart, so each k-point near a band edge was put on a line of 12 across the zone, at right angles to those planes. As a check, the sums were repeated with lines of half as many, and with a Fourier series that is smoother from one line to the next, each time with other random shifts. That changes the given tables of Seebeck coefficients and conductivities by 1% or less, with a coefficient's size taken as at least 86 μV/K and at most 500.", "The undoped values hang on the gap, and the coefficient above all on the assumption that electrons and holes have the same relaxation time. At 900 K they hold only for a perfect crystal, since a real one's defects can outnumber so few carriers. At 300 and 600 K so few carriers cross the gap that they aren't given.", "A null Seebeck coefficient at one doping is where the Fermi level would lie over 0.5 eV beyond the gap, which wasn't calculated."]}, "run_times": {"this_property": ["r²SCAN+SOC single point with band energies, 2 runs (9 atoms, 98 k-points): 8 s (bands at 49 k-points) and 11 s (bands at 36 k-points) on 16 vCPUs (AMD EPYC).", "r²SCAN+SOC single point with band energies (9 atoms, 98 k-points, bands at 22 k-points): 15 s on 4 vCPUs (AMD EPYC).", "r²SCAN+SOC single point with band energies (9 atoms, 98 k-points, bands at 189 k-points): 99 s on 4 vCPUs (Intel Xeon).", "BoltzTraP2, band interpolation and Boltzmann transport, 3 runs (9 atoms, 14 bands): from 32 s to 33 s (both of those: 270 irreducible k-points) on 4 vCPUs (AMD EPYC), summing to 98 s.", "BoltzTraP2, band interpolation and search for valleys (9 atoms, 14 bands, 87 irreducible k-points): 6 s on 4 vCPUs (Intel Xeon).", "Together these used 20 vCPU-minutes."]}}